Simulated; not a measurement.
{"formula": "CrRh3Ir2", "space_group": "P2_1/m", "property": "relaxed structure and formation energy", "method": {"name": "r²SCAN", "program": "dft", "known_error": "On magnetic metals in our tests, it missed measured formation enthalpies by 0.08 eV per atom and volumes by 2% on average. Its competing phases and elements may have used any of our builds. Put on one zero, their energies agreed within 0.13 meV per atom in nine of ten, but about one magnetic run in fifty ended in another state."}, "notes": ["A learned potential took the relaxation's first steps, and DFT finished it. No distortion of lower symmetry was looked for, except any that an order of spins or orbitals brings, so the crystal may be unstable against one.", "The values with spin–orbit coupling rest on a further run, with no atom moved and the spins started along c. All the others leave it out.", "The hull is built from a list of measured and predicted phases of these elements, in the same method. Most of those were relaxed by a learned potential and then loosely by DFT, which in a few left the potential's cell as it was.", "In our tests the cohesive energies of 22 transition metals missed by 0.4 eV per atom on average, and a compound carries its elements' errors in proportion.", "The states at the Fermi level are averaged over about 0.1 eV.", "A label such as Rh1 counts that element's sites, in the structure's order.", "The formation energy is relative to antiferromagnetic bcc Cr, fcc Rh and fcc Ir.", "Our list of phases has no other structure of this formula, so none was compared.", "r²SCAN puts the magnetic metals Cr, Fe and Co too low in energy beside many of their compounds, so one that has been made can seem unstable, most of all where that element is among its competing phases. In our tests, the formation energies of CoSb, Co₂P, Zr₂Co, HfCo₂, FeGe, FeSi and Cr₃Si lay about 0.1 to 0.2 eV per atom above measured ones, but those of Pt's alloys with Cr or Fe (CrPt₃, FePt, FePt₃ and Fe₃Pt) lay about as far below.", "r²SCAN can give a metal moments that are too large, or that the real one lacks, and can choose the wrong order."], "structure": {"cell": {"a": 5.365, "b": 3.807, "c": 8.079, "beta": 90.19}, "sites": [["Cr", "2e", 0.1269, 0.25, 0.2466], ["Rh", "2e", 0.1253, 0.25, 0.5815], ["Rh", "2e", 0.6273, 0.25, 0.2524], ["Rh", "2e", 0.6285, 0.25, 0.9117], ["Ir", "2e", 0.1249, 0.25, 0.92], ["Ir", "2e", 0.6285, 0.25, 0.5854]], "relaxed_in": "r²SCAN", "before_relaxation": {"source": "a calculated one from the Alexandria database", "space_group": "P2_1/m", "cell": {"a": 5.391, "b": 3.816, "c": 8.14, "beta": 90.32}, "sites": [["Cr", "2e", 0.13, 0.25, 0.2451], ["Rh", "2e", 0.1232, 0.25, 0.5819], ["Rh", "2e", 0.6264, 0.25, 0.2525], ["Rh", "2e", 0.6313, 0.25, 0.9096], ["Ir", "2e", 0.1221, 0.25, 0.9198], ["Ir", "2e", 0.6317, 0.25, 0.5878]]}}, "values": {"formation_energy_eV_per_atom": -0.106, "energy_above_hull_meV_per_atom": 39, "cohesive_energy_eV_per_atom": 5.78, "band_gap_eV": 0.0, "states_at_fermi_level_per_eV_per_atom": 0.94, "unenhanced_sommerfeld_coefficient_mJ_per_K2_per_mol_of_atoms": 2.22, "density_g_per_cm3": 15.0, "volume_Å3_per_atom": 13.75, "magnetic_order": "ferromagnetic", "kind_of_order_is_decided_in_this_method": true, "net_moment_μB_per_formula_unit": 0.99, "formation_energy_with_spin_orbit_eV_per_atom": -0.113, "band_gap_with_spin_orbit_eV": 0.0, "states_at_fermi_level_with_spin_orbit_per_eV_per_atom": 0.95, "dimensions_of_bonding": 3, "is_polar": false, "nearest_neighbours_Å": {"Cr–Ir": 2.64, "Rh–Ir": 2.64, "Rh–Rh": 2.67}, "neighbours": {"Cr": "5 Ir (1 at 2.64, 2 at 2.68 and 2 at 2.69 Å) and 7 Rh at 2.64 to 2.72 Å [cuboctahedron]", "Rh1": "5 Ir at 2.67 to 2.74 Å, 4 Rh (2 at 2.67 and 2 at 2.68 Å) and 3 Cr (1 at 2.71 and 2 at 2.72 Å) [cuboctahedron]", "Rh2": "5 Rh (2 at 2.68, 2 at 2.69 and 1 at 2.75 Å), 2 Cr at 2.68 Å and 5 Ir (3 at 2.69 and 2 at 2.71 Å) [cuboctahedron]", "Rh3": "5 Ir at 2.64 to 2.70 Å, 2 Cr at 2.64 Å and 5 Rh (2 at 2.69 and 3 at 2.75 Å) [cuboctahedron]", "Ir1": "3 Cr (1 at 2.64 and 2 at 2.69 Å), 7 Rh at 2.66 to 2.74 Å and 2 Ir at 2.66 Å [cuboctahedron]", "Ir2": "8 Rh at 2.64 to 2.70 Å, 2 Cr at 2.68 Å and 2 Ir at 2.72 Å [cuboctahedron]"}, "shortest_distances_of_other_pairs_Å": {"Cr–Cr": 3.81}, "lowest_mixture_of_other_formulas": [{"formula": "CrIr3", "space_group": "Pm-3m", "share_of_atoms": 0.444, "formation_energy_eV_per_atom": -0.249, "structure_is_from": "the Materials Project"}, {"formula": "Rh", "share_of_atoms": 0.333}, {"formula": "CrRh3", "space_group": "Pm-3m", "share_of_atoms": 0.222, "formation_energy_eV_per_atom": -0.155, "structure_is_from": "the Materials Project"}], "energy_above_that_mixture_meV_per_atom": 39}, "run_times": {"relaxation_and_ground_state": ["The learned potential PET-OMat, first guess at the structure, which DFT may not use (12 atoms): 11 s on 4 vCPUs (AMD EPYC).", "r²SCAN single point (12 atoms, 48 k-points, spin-polarised): 74 s on 4 vCPUs (Intel Xeon).", "r²SCAN single point (12 atoms, 210 k-points, spin-polarised, light settings): 32 s on 16 vCPUs (Intel Xeon).", "r²SCAN relaxation, 4 runs (spin-polarised): from 29 s (12 atoms, 528 k-points, 4 steps) to 89 s (12 atoms, 560 k-points, 4 steps) on 16 vCPUs, summing to 3.6 min.", "r²SCAN single point (12 atoms, 210 k-points, light settings): 20 s on 4 vCPUs (Intel Xeon).", "r²SCAN single point, 19 runs (spin-polarised): from 8 s (12 atoms, 224 k-points, light settings) to 95 s (24 atoms, 280 k-points) on 16 vCPUs, summing to 8.7 min.", "r²SCAN single point with band energies (12 atoms, 560 k-points, bands at 326 k-points, spin-polarised): 38 s on 16 vCPUs (AMD EPYC).", "r²SCAN single point with density of states (12 atoms, 128 k-points, 1,024-point k-mesh for the density of states, spin-polarised): 29 s on 16 vCPUs (Intel Xeon).", "r²SCAN+SOC single point with density of states (12 atoms, 128 k-points, 1,024-point k-mesh for the density of states): 2.3 min on 16 vCPUs (Intel Xeon).", "Together these used 4.5 vCPU-hours."]}}